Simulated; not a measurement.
{"formula": "K4NaCuO2Se", "space_group": "P4/mmm", "property": "band gap", "method": {"name": "HSE06, without phonons or spin–orbit coupling, but for the values that name the coupling", "program": "dft", "known_error": "In our tests on 80 compounds of Cu or Ag, HSE06 missed the measured gap by 0.35 eV on average, and was usually too narrow."}, "notes": ["The remaining notes are on the crystal's structure and ground state.", "r²SCAN binds monovalent Cu in oxides too weakly against divalent Cu and the metal, by about 0.1 eV for each Cu atom in our test against measurement. So it makes Cu₂O unstable against CuO and Cu, though the real one is stable."], "values": {"band_gap_eV": 2.55, "gap_type": "indirect", "valence_top_at": "Z", "conduction_bottom_at": "Γ", "least_direct_gap_eV": 2.62, "least_direct_gap_at": "Γ", "band_gap_with_spin_orbit_eV": 2.51}, "structure": {"cell": {"a": 5.329, "c": 8.046}, "sites": [["K", "4i", 0, 0.5, 0.2516], ["Na", "1a", 0, 0, 0], ["Cu", "1b", 0, 0, 0.5], ["O", "2g", 0, 0, 0.2784], ["Se", "1c", 0.5, 0.5, 0]], "relaxed_in": "r²SCAN+rVV10", "starting_structure": "a calculated one from the Open Quantum Materials Database"}, "ground_state": {"method": "r²SCAN+rVV10", "program": "dft", "energy_above_hull_meV_per_atom": 32, "band_gap_eV": 1.39, "magnetic_order": "none"}, "notes_on_the_results": {"notes": ["The gap with spin–orbit coupling is HSE06's, less the 0.04 eV that the coupling takes from the gap in r²SCAN on this structure."]}, "run_times": {"this_property": ["HSE06 single point (9 atoms, 64 k-points): 21 s on 16 vCPUs (Intel Xeon).", "r²SCAN single point, 2 runs (9 atoms): 8 s (36 k-points) and 13 s (245 k-points) on 4 vCPUs (Intel Xeon).", "r²SCAN single point with band energies, 3 runs (9 atoms, 36 k-points): from 8 s (bands at 12 k-points) to 20 s (bands at 46 k-points) on 4 vCPUs (Intel Xeon), summing to 40 s.", "r²SCAN+SOC single point with band energies (9 atoms, 36 k-points, with a search for the band edges over many further k-points): 11 s on 16 vCPUs (Intel Xeon).", "Together these used 13 vCPU-minutes.", "Of these, the runs added for a study of the band edges with spin–orbit coupling (methods run: r²SCAN, r²SCAN+SOC) used 7.0 vCPU-minutes.", "A calculation may also rest on runs that weren't added for it."]}}